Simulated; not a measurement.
{"formula": "Ni3(PO4)2", "space_group": "P-1", "property": "effective masses", "method": {"name": "r²SCAN+U without spin–orbit coupling or phonons, as the bare bands' conductivity masses, averaged over each edge's carriers at 300 K", "program": "The DFT code and BoltzTraP2 26.3.1"}, "notes": ["A carrier's mass is the harmonic mean over directions.", "The distance to the next band is the least at one k-point, among the states within 0.1 eV of the edge.", "The moments are held in their order, which a real crystal may have lost at 300 K. Another order, even of nearly the same energy, can halve or double a heavy mass.", "Values are capped at 50 mₑ. A heavier mass is only rough, and the interpolation's noise can make it far too light.", "These masses can depend strongly on the U, and with the same U two codes differed by a quarter in one of our tests. Real carriers in such a crystal may hop as small polarons, which are left out.", "The remaining notes are on the crystal's structure and ground state.", "In our tests on oxides of divalent Mn or Ni, the gap in r²SCAN with a U was mostly too narrow, by up to 1.8 eV.", "r²SCAN+U can choose the wrong magnetic order, or give one to a crystal that really has none."], "caution": "Some of these results are doubtful; see the notes after them.", "structure": {"cell": {"a": 4.839, "b": 5.189, "c": 6.375, "alpha": 74.82, "beta": 87.43, "gamma": 66.96}, "sites": [["Ni", "1a", 0, 0, 0], ["Ni", "2i", 0.3044, 0.2408, 0.3002], ["P", "2i", 0.3551, 0.3723, 0.7772], ["O", "2i", 0.1379, 0.6881, 0.6902], ["O", "2i", 0.2487, 0.2268, -0.0093], ["O", "2i", 0.3274, 0.6365, 0.1786], ["O", "2i", 0.3839, 0.1847, 0.6186]], "relaxed_in": "r²SCAN+U (U = 2.4 eV on Ni)", "starting_structure": "a calculated one from the Open Quantum Materials Database"}, "values": {"electron_mass_mₑ": "over 50", "electron_masses_by_direction_mₑ": {"at 12° from [1−1−1]": "over 50", "at 13° from [110]": "over 50", "at 24° from [1−11]": "over 50"}, "electron_density_of_states_mass_mₑ": 21, "effective_density_of_conduction_states_at_300_K_per_cm3": 2.5e+21, "distance_to_the_next_conduction_band_of_its_spin_eV": 0.77, "hole_mass_mₑ": 4.2, "hole_masses_by_direction_mₑ": {"at 16° from the normal to the ab plane": 2.5, "at 15° from b": 4.6, "at 18° from the normal to the bc plane": 9.1}, "hole_density_of_states_mass_mₑ": 4.9, "effective_density_of_valence_states_at_300_K_per_cm3": 2.7e+20, "distance_to_the_next_valence_band_of_its_spin_eV": 0.05}, "ground_state": {"method": "r²SCAN+U", "program": "dft", "energy_above_hull_meV_per_atom": 52, "magnetic_order": "antiferromagnetic"}, "notes_on_the_results": {"notes": ["Electrons: 72 mₑ at 12° from [1−1−1], 240 at 13° from [110] and 290 at 24° from [1−11], with a harmonic mean of 140. Their density-of-states mass, with all bands and valleys, is 21.4 mₑ. At the edge's own wavevector, the next band of its spin lies 0.81 eV higher. Among the states within 0.1 eV of the edge, that vertical distance falls to about 0.77 eV.", "The magnetic cell is twice as large as the crystal's primitive cell. That folds the bands, so the next band can be the same one, brought from another wavevector.", "The remaining notes are on the crystal's structure and ground state.", "The crystal lies 52 meV per atom above another structure of this formula, a measured one (COD 9005770) in space group P2_1/c."], "on_the_method": {"known_error": "We have no test on magnets or on bands as narrow as its electrons' and holes', whose masses depend strongly on the functional and the U, and whose real carriers often hop as small polarons."}}, "run_times": {"this_property": ["r²SCAN+U single point with band energies, 5 runs (26 atoms, 147 k-points, spin-polarised): from 29 s (bands at 47 k-points) to 1.7 min (bands at 320 k-points) on 16 vCPUs (AMD EPYC), summing to 6.0 min.", "BoltzTraP2, band interpolation and Boltzmann transport (26 atoms, 12 bands, 419 irreducible k-points): 8 s on 4 vCPUs (AMD EPYC).", "Together these used 96 vCPU-minutes."]}}